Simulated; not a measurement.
{"formula": "AuTa2S4", "space_group": "Imm2", "property": "orbital make-up of the electronic states", "method": {"name": "r²SCAN, with Löwdin's projections of the states", "program": "our DFT code", "known_error": "In our tests on 61 crystals, our DFT code and VASP agreed within 0.05 eV on a centre and 1 point on a share nine times in ten, but another choice of orbitals often changes a share by 10 to 60% of itself, and typically moves a centre by 0.1 eV, or by 0.3 for an early metal's d and 0.7 for a metal's p."}, "notes": ["Our DFT code projects the states on free atoms' orbitals, made orthogonal by Löwdin's method, and our own script averages over energy, so counts and shares are approximate.", "A shell's centre is the mean energy of the middle 80% of its filled states, over all its element's atoms, and its marks are the means around their 10% and 90% points. Its count includes its share of the bonds, so a formally empty shell has one too.", "Energies are from the Fermi level, and states are counted down to −12 eV, or −17 for Ta 5d and S 3p. A shell may have gaps between its marks, so its centre is a mean and needn't be a level. Weight in a distant band can pull a mark far out, and the centre too.", "Densities of states are of both spins, and are converged to about 5%, except beside narrow peaks and in dips. Those at the Fermi level are averaged over about 0.1 eV, so beside a steep edge they take in its tail.", "The rest of the states lies in shells that aren't named, such as most elements' outer s, or in no orbital, as between the atoms. Most metals' empty p shells aren't projected on, so their neighbours' counts and shares take in part of that weight.", "These states are calculated without spin–orbit coupling, which would split Au 5d and Ta 5d."], "structure": {"cell": {"a": 3.353, "b": 15.282, "c": 5.821}, "sites": [["Au", "2a", 0, 0, 0], ["Ta", "4d", 0, 0.2497, 0.3318], ["S", "4d", 0, 0.1496, -0.0018], ["S", "4d", 0, 0.3494, -0.001]], "relaxed_in": "r²SCAN", "starting_structure": "a calculated one, made by putting other elements into a structure from the Materials Project or the Crystallography Open Database and relaxing it with the learned potential PET-OMat"}, "values": {"filled_shells": {"Au 5d": {"electrons_per_atom": 9.6, "centre_eV": -3.48, "lower_mark_eV": -5.6, "upper_mark_eV": -2.3}, "Ta 5d": {"electrons_per_atom": 3.9, "centre_eV": null, "lower_mark_eV": null, "upper_mark_eV": -0.2}, "S 3p": {"electrons_per_atom": 4.5, "centre_eV": -3.92, "lower_mark_eV": -6.5, "upper_mark_eV": -2.0}}, "states_at_the_fermi_level_per_eV_per_atom": 0.46, "mean_states_per_eV_per_atom_in_ranges_from_the_fermi_level": {"−1.5 to 0 eV": 0.32, "−0.3 to 0 eV": 0.65, "0 to 0.3 eV": 0.31, "0 to 1.5 eV": 0.097}, "shares_at_the_fermi_level_percent": {"Ta 5d": 72, "S 3p": 20, "Au 5d": 1, "the rest": 8}, "states_at_the_fermi_level_per_eV_per_atom_of_its_element": {"Au 5d": 0.039, "Ta 5d": 1.14, "S 3p": 0.16}}, "ground_state": {"method": "r²SCAN", "program": "our DFT code", "energy_above_hull_meV_per_atom": 21, "magnetic_order": "none"}, "notes_on_the_results": {"notes": ["Part of Ta 5d lies far down, among the s bands, which pull its lower mark down to −9.8 eV, and can pull its centre too, which comes out at −3.24 eV, so neither is given as a value.", "Within 1.5 eV of the Fermi level the density of states, per eV and atom and averaged over about 0.1 eV, is highest (0.88) at −0.35 eV. It stays above half of that from −0.58 to +0.03 eV. Unaveraged, it is under 0.002, as in a gap or a very light band, from about +0.93 to +1.38 eV."]}, "run_times": {"this_property": ["Our DFT code, r²SCAN single point with density of states (7 atoms, 11×11×11 k-mesh, 20×20×20 k-mesh for the density of states): 67 s on 16 vCPUs (AMD EPYC)."]}}